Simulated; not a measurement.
{"formula": "BaTm2CuO5", "space_group": "Pnma", "property": "a calculation that gave no result", "of": "the electronic and static permittivities, Born charges and optical vibrations at Γ", "method": {"name": "the dielectric response, starting from the crystal as relaxed in r²SCAN+D4", "program": "our DFT code", "in_general": "Perturbation theory gives the electronic permittivity and, except in most magnets, the Born charges. Where it can't take the ground state's functional, another stands in. Harmonic vibrations give the ions' part. Against measurements, r²SCAN's electronic permittivity was typically 5% off (HSE06's 2%), at worst 31% high or 66% low, and the top frequency 3%. Across 120 crystals, r²SCAN's static permittivity was typically 4% off below 20, and 21% above. Our DFT code gives the electrons' response and force constants. A repeat uses VASP. Our own scripts take slopes where runs give only forces or Berry phases, impose symmetry and sum rules, find the modes, and apply Gonze and Lee's formulas.", "caveats": ["Our PAW files hold the 4f electrons of Tm in the core, as those of a trivalent ion, so its 4f moments and levels are left out unless a method treats that shell by name."]}, "notes": ["Its times may leave out other runs that it had begun."], "structure": {"cell": {"a": 11.982, "b": 5.582, "c": 7.021}, "sites": [["Ba", "4c", 0.0954, 0.25, 0.0706], ["Tm", "4c", 0.2121, 0.25, 0.6166], ["Tm", "4c", 0.4258, 0.25, 0.8982], ["Cu", "4c", 0.3393, 0.25, 0.2848], ["O", "4c", 0.3984, 0.25, 0.5853], ["O", "8d", 0.0675, 0.5046, 0.6629], ["O", "8d", 0.2275, 0.0029, 0.3587]], "relaxed_in": "r²SCAN+D4", "starting_structure": "a calculated one from the Materials Project"}, "notes_on_the_results": {"notes": ["It was stopped before it finished."]}, "run_times": {"this_calculation": ["Our DFT code, r²SCAN+D4 finite-difference Γ-point phonons with their ground state, unfinished (72 atoms, 16 k-points, spin-polarised): 5.3 h on 16 vCPUs (AMD EPYC)."]}}